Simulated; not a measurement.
{"formula": "Sc2Si2O7", "space_group": "Fd-3m", "property": "point defect", "of": {"defect": "F on O's site", "site": ["O", "48f", 0.4261, 0.125, 0.125]}, "method": {"name": "HSE06 supercell at one k-point, with the atoms held where r²SCAN left them after a search in PBEsol, and corrected for its size", "program": "VASP 6.6.1, with our DFT code for the band gap and the permittivities, and pydefect 0.10.1 for the correction", "known_error": "Twenty donors' levels were 0.13 eV from measured ones on average, but the eight deeper than 0.1 eV were 0.3 off and the worst 1.2."}, "notes": ["Only the nearest neighbours are listed, so longer bonds may be left out.", "The remaining notes are on the crystal's structure and ground state.", "The measured crystal that matches it was made under high pressure, and may be only metastable at normal pressure.", "A real form can lie above another if it is made at high pressure or temperature. DFT can also misrank two forms, as r²SCAN puts rutile above anatase, and hcp Co above bcc.", "The gap in r²SCAN is typically 20 to 30% too narrow, by our tests."], "caution": "Some of these results are doubtful; see the notes after them.", "values": {"host_band_gap_eV": 5.67, "stable_charges": [1, 0], "further_charges_may_be_stable": true, "transition_levels": [{"charges": "+1/0", "above_valence_band_eV": null, "below_conduction_band_eV": null}]}, "structure": {"origin_choice": 2, "cell": {"a": 9.286}, "sites": [["Sc", "16c", 0, 0, 0], ["Si", "16d", 0.5, 0.5, 0.5], ["O", "8a", 0.125, 0.125, 0.125], ["O", "48f", 0.4261, 0.125, 0.125]], "relaxed_in": "r²SCAN", "starting_structure": "a measured one from the Crystallography Open Database"}, "ground_state": {"method": "r²SCAN", "program": "our DFT code", "energy_above_hull_meV_per_atom": 68, "magnetic_order": "none"}, "notes_on_the_results": {"notes": ["Charges from +1 to −1 were calculated, in a supercell of 88 atoms whose images lie 9.3 Å apart. There, at one mean-value k-point, away from Γ, VASP relaxed ten defect structures with PBEsol, and then, with r²SCAN, the best at each charge that the defect held. A relaxation stops, often at its first step in the second functional, once it is predicted to gain under 4 meV more in the first or 8 meV in the second, and that gain is counted. One that runs out of steps may have up to 50 meV left. The size correction (after Kumagai and Oba) uses a static permittivity of 23. Of two sites it is on the one that is lowest at a charge of +1, by 0.86 eV in PBEsol. Its other charges were started only there, and on another site its levels may differ.", "VASP then ran HSE06 on two of the defect's structures and on the perfect cell, with the atoms held. Those are the states that were stable in r²SCAN or might become so, and the hybrid hasn't tested any other charge. The valence-band top is the perfect cell's highest level, moved by r²SCAN's step from its k-point to the true top, and the gap of 5.7 eV is HSE06's by our DFT code.", "As the Fermi level rises through the gap, the defect's charge goes from +1 to 0. (+1/0) isn't settled: at a charge of 0, the study in r²SCAN, with self-interaction taken out, traps its electron, and the hybrid binds it less than that study does, and by under 0.6 eV if at all, on a structure from that study. It isn't known whether the defect can turn negative.", "Counting from the valence-band top, the study from r²SCAN's energies, in the same gap, has (+1/0) at 4.80 eV. That study's energy at a charge of 0 isn't plain r²SCAN's, whose self-interaction tends to spread a carrier. The trapped electron's energy is taken from its orbital, as calculated in the same structure without that carrier. Not all of that study's levels are settled.", "At a charge of +1, it has 2 Si at 1.87 Å and 2 Sc at 2.56 Å, where O had 2 Si at 1.78 Å and 2 Sc at 2.32 Å.", "With self-interaction taken out, the study in r²SCAN traps an electron 0.87 eV from the conduction-band bottom, at a charge of 0. Methods can differ by half an eV or more on such a carrier, even on one structure.", "At a charge of −1 the extra electrons spread widely from each of the search's usual starting structures that settled in PBEsol, whose conduction band lies too low. A DX centre isn't ruled out.", "These further numbers aren't settled. A state at a charge of 0 isn't counted, since a carrier is bound less than in r²SCAN with its self-interaction taken out. If it is counted, then by HSE06's own states, at +1 and 0, (+1/0) lies 0.56 eV below the conduction-band bottom.", "No starting structure put a second electron into the first one's distortion, so a state with two may lie lower than any here, which would deepen its level or add one.", "HSE06 often makes so wide a gap too narrow, by a few tenths of an eV or, in the widest, by over 2 eV, so levels may lie further from one edge or both than is given, and one just inside the true gap may be missed.", "The remaining notes are on the crystal's structure and ground state.", "The crystal lies 68 meV per atom above another structure of this formula, a measured one (COD 1528085) in space group C2/m."]}, "run_times": {"this_property": ["Our DFT code, r²SCAN single point (22 atoms, 4×4×4 k-mesh): 7 s on 4 vCPUs (AMD EPYC).", "Our DFT code, HSE06 single point with band energies (22 atoms, 3×3×3 k-mesh, bands at 3 k-points): 28 s on 16 vCPUs (AMD EPYC).", "Our DFT code, r²SCAN single point with band energies (22 atoms, 5×5×5 k-mesh, bands at 4 k-points): 4 s on 4 vCPUs (Intel Xeon 6975P-C).", "Our DFT code, r²SCAN DFPT Γ-point phonons, permittivity and Born charges with their ground state (22 atoms, 4×4×4 k-mesh, further k-points of its own for the field's response): 33 s on 16 vCPUs (AMD EPYC).", "pydefect, finite-size charge corrections, 13 runs: 2 to 5 s each on 4 vCPUs (AMD EPYC), summing to 45 s.", "Its runs, timed or not, include those on the perfect crystal, and the semilocal search for the defect's structures."]}}